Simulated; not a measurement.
{"formula": "La8FeGa2", "space_group": "C2/m", "property": "electric field gradients and quadrupole couplings", "method": {"name": "r²SCAN", "program": "dft", "known_error": "In our tests on 74 crystals, none a known magnet or with a U, 83 quadrupole couplings lay typically 10% from the measured ones, but small ones can be far off, and in four salts with nearly degenerate d orbitals Fe's Mössbauer splittings were mostly 1.6 to 3 times too large."}, "notes": ["The gradients are for atoms at rest. Vzz is the tensor's principal value of largest size. A coupling is the size of eQVzz/h, for the isotope's tabulated quadrupole moment Q (Stone, IAEA, INDC(NDS)-0833, 2021). A site's number counts its element's sites in the structure's order.", "The gradients are those of the magnetic state, whose order, uneven filling of the orbitals or slight distortion can give a site a gradient or an asymmetry that the structure's symmetry forbids. Where it makes a site's atoms differ, the largest is given. An NQR line leaves out the hyperfine field of that order, which would split it.", "The remaining notes are on the crystal's structure and ground state.", "r²SCAN puts the magnetic metals Cr, Fe and Co too low in energy beside many of their compounds, so one that has been made can seem unstable, most of all where that element is among its competing phases.", "r²SCAN can give a metal moments that are too large, or that the real one lacks, and can choose the wrong order."], "caution": "Some of these results are doubtful; see the notes after them.", "structure": {"cell": {"a": 20.417, "b": 5.134, "c": 6.994, "beta": 115.13}, "sites": [["La", "4i", 0.0899, 0, 0.7332], ["La", "4i", 0.1587, 0, 0.3594], ["La", "4i", 0.2914, 0, 0.8706], ["La", "4i", 0.4829, 0, 0.759], ["Fe", "2a", 0, 0, 0], ["Ga", "4i", 0.3187, 0, 0.3531]], "relaxed_in": "r²SCAN", "starting_structure": "a calculated one from the Alexandria database"}, "values": {"sites": {"La1": {"Vzz_1e21_V_per_m2": 3.47, "asymmetry": 0.59, "isotope": "139La", "quadrupole_coupling_size_MHz": 17.3, "highest_NQR_line_MHz": 3.57}, "La2": {"Vzz_1e21_V_per_m2": 9.59, "asymmetry": 0.92, "isotope": "139La", "quadrupole_coupling_size_MHz": 47.8, "highest_NQR_line_MHz": 9.3}, "La3": {"Vzz_1e21_V_per_m2": -2.88, "asymmetry": 0.18, "isotope": "139La", "quadrupole_coupling_size_MHz": 14.4, "highest_NQR_line_MHz": 3.07}, "La4": {"Vzz_1e21_V_per_m2": -8.92, "asymmetry": 0.57, "isotope": "139La", "quadrupole_coupling_size_MHz": 44.4, "highest_NQR_line_MHz": 9.2}, "Fe": {"Vzz_1e21_V_per_m2": 2.54, "asymmetry": 0.88}, "Ga": {"Vzz_1e21_V_per_m2": -3.15, "asymmetry": 0.54, "Vzz_axis": "along b", "isotope": "69Ga", "quadrupole_coupling_size_MHz": 13.0, "highest_NQR_line_MHz": 6.82}}}, "ground_state": {"method": "r²SCAN", "program": "dft", "energy_above_hull_meV_per_atom": 80, "magnetic_order": "antiferromagnetic", "kind_of_order_is_decided_in_this_method": false}, "notes_on_the_results": {"notes": ["By Löwdin's projections, Ga's p orbital along the axis of Vzz holds 0.80 electrons, and the two across it 0.79 each on average. These counts move charge from anions to cations, so they compare only between sites with like neighbours, and to about 0.03 electron. In our tests an imbalance of under 0.2 electron followed the gradient poorly.", "At La1, La2, La3, La4 and Fe, a coarser mesh of k-points may change the gradient by up to a quarter, or by 0.04 × 10²¹ V/m² where it is small.", "Where the asymmetry is near 1, Vzz's sign and axis say little.", "The remaining notes are on the crystal's structure and ground state.", "The magnetic order is undecided, since the lowest states are too close to rank with confidence."]}, "run_times": {"this_property": ["r²SCAN single point with electric field gradients, 2 runs (22 atoms, spin-polarised): 85 s (140 k-points) and 2.6 min (300 k-points) on 16 vCPUs (AMD EPYC).", "r²SCAN single point (22 atoms, 140 k-points, spin-polarised): 2.1 min on 16 vCPUs (AMD EPYC).", "Together these used 98 vCPU-minutes."]}}